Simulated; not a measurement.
{"step": "SiI(CH3)3* → Si(CH3)3* + I*", "face": "Mo(110)", "about": "Part of a network of reactions for the thermal atomic layer deposition of Mo on itself. The slab was cut from the crystal at rev-vdW-DF2's lattice (a = 3.149 Å), and is 6.7 Å thick, with its lowest 50% of atoms held. In rev-vdW-DF2's tests of this slab with Cl, CO and an adatom, a finer k-mesh than the energies' moved an energy of adsorption by up to 0.03 eV (1.5%), a wider cell (where the site was the same) by 0.02 eV (0.8%), and more held layers by 0.02 eV (0.9%), where the percentages are of those energies' mean size. ", "method": "Plane-wave PAW DFT in our DFT code. rev-vdW-DF2 made the structures and vibrations, from starts that learned potentials proposed, and r²SCAN+rVV10, optB88-vdW and RPBE are single points on those structures. optB88-vdW is close kin to rev-vdW-DF2, so their agreement shows little, and RPBE has no dispersion, so it binds large fragments too weakly. A star marks what is adsorbed. Each fragment is alone in its cell on a clean face, where a film that grows is crowded and rough. Energies are electronic, with no zero-point energy unless they say so. The slab is Mo64, with its lowest 32 atoms held, in a cell of 1.12 nm² by 25 Å, with a dipole correction. Its k-mesh is 2×2 shifted for structures and 3×3 for energies, which are extrapolated from a Gaussian smearing of 0.2 eV. Each energy had a search for lower electronic states. rev-vdW-DF2's also tested for a magnet, and the other methods have spin only where it found one. Wavenumbers are with the slab held still, so by the reduced mass the stretch of a bond to one of its atoms is too low, by up to about half where that atom is much the lighter. Reactants and products are each at their lowest found, and apart, from runs that aren't among those timed here. For a metal complex that any cycle doses, a whole silane, H2, O2, O3 and N2O, that is only among the forms in which it lands from the gas. Free molecules and solids were relaxed in rev-vdW-DF2 too, in cells and meshes of their own, and each method has one cutoff for them and the slab. Atoms count as bonded within 1.22 times the sum of their covalent radii plus 0.1 Å, and hollows of different stacking aren't told apart.", "search": "The learned potential PET-MAD began 18 scans and 40 guesses with the bonds half made, and refined the lowest, which it also tried at 24 other places. Another learned potential climbed from 32 copies of the lowest tops. DFT tried 4 of the lowest paths, and a lower one may exist. Moves between sites and conformers are taken to be faster than the step. One calculator jumped between all these structures, which is the likely cause of any warning on its trajectory's energy.", "known_errors": ["Against 15 barriers of small molecules on Ru, Rh, Ir and NiAl, derived from measurements (three are those of functionals that match molecular beams, one of them RPBE), the mean absolute error was 0.41 eV (46% of the mean size) in rev-vdW-DF2, 0.50 (55%) in r²SCAN+rVV10, 0.35 (39%) in optB88-vdW and 0.16 (18%) in RPBE. On average rev-vdW-DF2 put the 7 from the gas 0.56 eV (77%) too low, the 5 splittings on the surface 0.29 eV (31%) too low and the 3 recombinations 0.28 eV (22%) too high. In rev-vdW-DF2, 29 differences between them of over 0.2 eV (0.87 on average) were 58% off, and 86% had the right sign. So rev-vdW-DF2 missed our pass mark (0.2 eV and 25%, with differences under 50% off and 85% right in sign). RPBE met it. Trends between faces are barely tested. No measured case had a halogen, a precursor or a large ligand, or was on Mo or a silicide.", "A random 162 steps were searched again on PET-MAD alone, about three times as hard and from another seed. In rev-vdW-DF2 its top was over 0.1 eV lower (about 14% of a typical barrier) in 24, and that much higher in 11. Only 10 of the lower ones were converged saddles that lead to the products, and those were at most 0.5 eV lower.", "As a test of the program alone, VASP made r²SCAN+rVV10 single points on the same structures for 1099 steps of smaller fragments without spin. Its barriers differed from our DFT code's by a mean 0.004 eV (0.6% of their mean size), and by at most 0.03."], "outcome": "The top is a saddle that was converged on DFT's forces, with a negative curvature along its mode. DFT relaxations from its two sides gave the structures before and after it. Those could stop at 0.05 eV/Å, so either may be a shelf and no true minimum.", "top_above_the_reactants_eV": {"rev-vdW-DF2": 0.15, "r²SCAN+rVV10": 0.13, "optB88-vdW": 0.18, "RPBE": 0.3, "range": "0.17 eV, 89% of their mean size (0.05 eV without RPBE)"}, "top_above_the_free_molecule_eV": {"rev-vdW-DF2": -0.98, "r²SCAN+rVV10": -1.12, "optB88-vdW": -0.99, "RPBE": 0.17, "range": "1.29 eV, 158% of their mean size (0.14 eV without RPBE)", "signs": "differ, but only by RPBE's"}, "reaction_energy_eV": {"rev-vdW-DF2": -1.82, "r²SCAN+rVV10": -2.03, "optB88-vdW": -1.68, "RPBE": -1.3, "range": "0.73 eV, 43% of their mean size (0.35 eV without RPBE)", "signs": "agree"}, "rates": {"about": "By transition-state theory, at kT/h over the highest in free energy of the top and the two sides, with no tunnelling, diffusion or count of equivalent paths. Where two fragments meet, a constant is per site, and is to be multiplied by both coverages. The adsorbate's atoms vibrate harmonically on a rigid slab, with imaginary modes and those under 50 cm⁻¹ raised to that, which understates the entropy of what is loosely bound.", "°C": [200, 300, 400], "forward": {"rev-vdW-DF2_zero_point_change_to_the_top_eV": -0.01, "rev-vdW-DF2_prefactor_over_the_top_at_300_°C_per_s": "1.4e+12", "log10_rate_constant_per_s": {"rev-vdW-DF2": [10.7, 11.0, 11.2], "r²SCAN+rVV10": [10.9, 11.1, 11.3], "optB88-vdW": [10.4, 10.7, 10.9], "RPBE": [9.1, 9.7, 10.1], "range": [1.8, 1.4, 1.2], "range_without_RPBE": [0.5, 0.4, 0.4]}}, "backward": {"rev-vdW-DF2_zero_point_change_to_the_top_eV": 0.02, "rev-vdW-DF2_prefactor_over_the_top_at_300_°C_per_s": "3.8e+13", "log10_rate_constant_per_s": {"rev-vdW-DF2": [-7.7, -3.9, -1.3], "r²SCAN+rVV10": [-9.7, -5.6, -2.7], "optB88-vdW": [-6.5, -3.0, -0.5], "RPBE": [-3.7, -0.6, 1.5], "range": [6.0, 5.0, 4.2], "range_without_RPBE": [3.2, 2.6, 2.2]}}, "from_the_gas": {"about": "Of an ideal gas that is trapped at every collision, and then either leaves or takes this step, on 15 sites a nm².", "collisions_per_site_and_s_at_10_Pa": [5700.0, 5200.0, 4800.0], "log10_chance_per_collision": {"rev-vdW-DF2": [0.0, 0.0, 0.0], "r²SCAN+rVV10": [0.0, 0.0, 0.0], "optB88-vdW": [0.0, 0.0, 0.0], "RPBE": [-6.3, -5.8, -5.4], "range": [6.3, 5.8, 5.4], "range_without_RPBE": [0.0, 0.0, 0.0]}}}, "in_rev-vdW-DF2": {"apart": {"SiI(CH3)3*": "I to 2 Mo", "Si(CH3)3*": "C to 1 Mo (×2); H to 1 Mo (×2); Si to 3 Mo", "I*": "I to 3 Mo"}, "along_the_path": {"before": {"eV_against_the_top_on_the_structures_mesh": -0.1, "parting_Si5–I14_Å": 2.63, "bonded": "I to 2 Mo"}, "top": {"eV_against_the_top_on_the_structures_mesh": 0.0, "parting_Si5–I14_Å": 2.83, "bonded": "I to 3 Mo"}, "after": {"eV_against_the_top_on_the_structures_mesh": -1.88, "parting_Si5–I14_Å": 4.53, "bonded": "C to 1 Mo (×2); H to 1 Mo (×2); Si to 3 Mo; I to 3 Mo"}}, "at_the_top": {"bonds_to_the_slab_Å": {"I14–Mo(s)": [2.86, 2.86, 2.9]}, "own_bonds_Å": {"C1–Si5": 1.87, "Si5–C6": 1.89, "Si5–C10": 1.87, "Si5–I14": 2.83}, "bader_charge_e": -0.14, "bader_charges_e": {"C1": -0.75, "Si5": 2.32, "C6": -0.71, "C10": -0.75, "I14": -0.41}, "work_function_eV": {"clean": 4.84, "with_it": 3.69}, "d_band_centre_of_the_bonded_atoms_when_clean_eV": -0.21, "largest_move_of_a_slab_atom_Å": 0.1, "wavenumbers_cm-1": "62i 33 42 49 71 91 106 119 151 171 178 191 196 221 248 589 663 671 676 723 736 801 822 844 1222 1225 1238 1375 1380 1383 1386 1405 1411 2889 2892 2928 2956 2957 3002 3007 3008 3027", "structure_Å": "C1 0.00 0.00 3.57; H2 0.69 -0.37 2.80; H3 -1.01 -0.37 3.33; H4 0.30 -0.43 4.54; Si5 0.06 1.86 3.71; C6 -0.71 2.38 5.35; H7 -1.73 1.99 5.47; H8 -0.74 3.47 5.48; H9 -0.10 1.96 6.17; C10 1.77 2.62 3.58; H11 2.29 2.48 4.55; H12 2.37 2.13 2.80; H13 1.74 3.70 3.37; I14 -1.96 3.26 2.32; Mo(s) -3.34 2.28 0.01; Mo(s) -0.50 2.22 0.05; Mo(s) -1.50 4.88 0.01"}}, "notes": ["SiI(CH3)3* is taken as it lands from the gas, with no full bond from its Si to the slab. A form with one may be much lower, and may be the one in which it lands on another face."], "run_times": ["a search for a fragment's poses with the learned potential PET-MAD (78 atoms): 340 s on 16 vCPUs (Intel Xeon).", "a search for a step's saddles with the learned potential PET-MAD (78 atoms): 1,117 s on 16 vCPUs (Intel Xeon).", "rev-vdW-DF2 search for a saddle and its ends in our DFT code, with the learned potential PET-MAD choosing the steps, 2 runs (78 atoms): 511 to 4,080 s each on 16 vCPUs (AMD EPYC).", "rev-vdW-DF2 relaxation of a slab in our DFT code (64 atoms): 29 s on 16 vCPUs (AMD EPYC).", "rev-vdW-DF2 single point on a slab in our DFT code, with a search for lower electronic states, 3 runs (64 to 78 atoms): 20 to 569 s each on 16 vCPUs (AMD EPYC, Intel Xeon).", "r²SCAN+rVV10 single point on a slab in our DFT code, with a search for lower electronic states, 2 runs (64 to 78 atoms): 166 to 276 s each on 16 vCPUs (AMD EPYC).", "optB88-vdW single point on a slab in our DFT code, with a search for lower electronic states, 2 runs (64 to 78 atoms): 41 to 56 s each on 16 vCPUs (AMD EPYC).", "RPBE single point on a slab in our DFT code, with a search for lower electronic states, 2 runs (64 to 78 atoms): 45 to 56 s each on 16 vCPUs (AMD EPYC, Intel Xeon).", "searches for saddles and their ends with a learned potential, and not DFT (78 atoms): 25 s on one shared H100.", "rev-vdW-DF2 force constants of an adsorbate by finite differences in our DFT code, 3 runs (78 atoms): 550 to 1,789 s each on 16 vCPUs (AMD EPYC, Intel Xeon)."]}